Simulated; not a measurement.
{"formula": "Li4TaN3", "space_group": "Ibca", "property": "effective masses", "method": {"name": "r²SCAN without spin–orbit coupling or phonons, as the bare bands' conductivity masses, averaged over each edge's carriers at 300 K", "program": "The DFT code and BoltzTraP2 26.3.1", "known_error": "In our tests against HSE06 with spin–orbit coupling, r²SCAN's mean masses were 8% off for the electrons of 12 semiconductors and 13% off for the holes of nine, which were mostly too light."}, "notes": ["A carrier's mass is the harmonic mean over directions.", "The distance to the next band is the least at one k-point, among the states within 0.1 eV of the edge.", "Coordinates of k are in the reciprocal axes of the conventional cell.", "The remaining notes are on the crystal's structure and ground state.", "The gap in r²SCAN is typically 20 to 30% too narrow, by our tests."], "values": {"electron_mass_mₑ": 1.1, "electron_masses_by_direction_mₑ": {"along a": 0.54, "along c": 1.4, "along b": 7.2}, "electron_density_of_states_mass_mₑ": 1.7, "effective_density_of_conduction_states_at_300_K_per_cm3": 5.7e+19, "conduction_bottom_at": "Γ", "distance_to_the_next_conduction_band_eV": 0.13, "hole_mass_mₑ": 2.7, "hole_masses_by_direction_mₑ": {"along b": 2.3, "along a": 3.0, "along c": 3.1}, "hole_density_of_states_mass_mₑ": 4.4, "effective_density_of_valence_states_at_300_K_per_cm3": 2.3e+20, "valence_top_at": "near k = (0.33, 0, 0)", "distance_to_the_next_valence_band_eV": 0.05}, "structure": {"cell": {"a": 4.886, "b": 9.678, "c": 14.094}, "sites": [["Li", "8c", 0.093, 0, 0.25], ["Li", "8e", 0, 0.25, 0.2257], ["Li", "16f", 0.0239, 0.0354, 0.0854], ["Ta", "8e", 0, 0.25, 0.419], ["N", "8d", 0.25, 0.3659, 0], ["N", "16f", 0.1819, 0.1246, 0.8364]], "relaxed_in": "r²SCAN", "starting_structure": "a measured one from the Crystallography Open Database"}, "ground_state": {"method": "r²SCAN", "program": "dft", "energy_above_hull_meV_per_atom": 0, "magnetic_order": "none"}, "run_times": {"this_property": ["r²SCAN single point with band energies, 5 runs (32 atoms, 45 k-points): from 10 s (bands at 31 k-points) to 34 s (bands at 320 k-points) on 16 vCPUs, summing to 2.0 min.", "r²SCAN single point with band energies (32 atoms, 45 k-points, bands at 1 k-point): 12 s on 4 vCPUs (AMD EPYC).", "BoltzTraP2, band interpolation and Boltzmann transport (32 atoms, 9 bands, 443 irreducible k-points): 6 s on 4 vCPUs (AMD EPYC).", "Together these used 33 vCPU-minutes."]}}